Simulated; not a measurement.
{"formula": "Sr3(AsO4)2", "space_group": "R-3m", "property": "a calculation that gave no result", "of": {"calculation": "band gap's change with temperature"}, "method": {"name": "the non-adiabatic theory of Allen, Heine and Cardona, with r²SCAN's electrons and harmonic phonons from displaced atoms in a supercell", "program": "VASP 6.6.1, and our DFT code for the ground state and the response to a field"}, "notes": ["The remaining notes are on the crystal's structure and ground state.", "The gap in r²SCAN is typically 20 to 30% too narrow, by our tests."], "caution": "The crystal's structure or ground state is in some doubt; see the notes after the results.", "structure": {"cell": {"a": 5.588, "c": 20.064}, "sites": [["Sr", "3a", 0, 0, 0], ["Sr", "6c", 0, 0, 0.2033], ["As", "6c", 0, 0, 0.4062], ["O", "6c", 0, 0, 0.3226], ["O", "18h", 0.1649, 0.8351, 0.5656]], "relaxed_in": "r²SCAN", "starting_structure": "a calculated one from the Materials Project"}, "ground_state": {"method": "r²SCAN", "program": "our DFT code", "energy_above_hull_meV_per_atom": 0, "magnetic_order": "none"}, "notes_on_the_results": {"notes": ["In r²SCAN it has an imaginary phonon, of 5i meV, away from Γ, so there are no harmonic vibrations to average over. So soft a mode depends on the functional and the meshes, and needn't mean that the crystal distorts. That phonon's wave vector is (0, 0, 1.5), in the reciprocal axes of the cell that is given.", "The remaining notes are on the crystal's structure and ground state.", "Learned potentials relaxed some other structures of this formula and put them higher, and DFT didn't calculate them, so one may still be lower."]}, "run_times": {"this_calculation": ["Our DFT code, r²SCAN single point (13 atoms, 4×4×4 k-mesh): 8 s on 4 vCPUs (AMD EPYC).", "Our DFT code, r²SCAN DFPT permittivity and Born charges with their ground state (13 atoms, 4×4×4 k-mesh, further k-points of its own for the field's response): 13 s on 16 vCPUs (AMD EPYC).", "The learned potential PET-OMAD, relaxation, and quasi-harmonic phonons in supercells (13-atom unit cell): 2.0 min on 4 vCPUs (AMD EPYC).", "The learned potential PET-MAD, relaxation, and quasi-harmonic phonons in supercells (13-atom unit cell): 3.0 min on 4 vCPUs (AMD EPYC)."]}}